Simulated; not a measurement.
{"formula": "WNi4", "space_group": "I4/m", "property": "plasma frequency and Fermi velocity", "method": {"name": "r²SCAN", "program": "The DFT code and BoltzTraP2 26.3.1", "known_error": "In our tests on 28 metals, its plasma frequencies missed the measured ones by 13% in the median and were mostly too high, most of all in the magnets Fe and FeSn, at 1.7 and 2.6 times the measured."}, "notes": ["BoltzTraP2 interpolated the bands from 537 irreducible k-points. The sums over the Fermi surface are at 300 K, without spin–orbit coupling. The plasma frequency is Drude's, unscreened. All electrons are taken to have one mean free path λ, which isn't calculated. Correlations that make electrons heavier are left out."], "values": {"plasma_frequency_eV": 3.26, "rms_fermi_velocity_1e5_m_per_s": 2.28, "resistivity_times_mean_free_path_1e-16_ohm_m2": 12.3, "lowest_plasma_frequency_eV": 2.86, "highest_plasma_frequency_eV": 3.93, "resistivity_times_mean_free_path_along_best_axis_1e-16_ohm_m2": 8.8, "resistivity_times_mean_free_path_along_worst_axis_1e-16_ohm_m2": 15.3}, "structure": {"cell": {"a": 5.685, "c": 3.514}, "sites": [["W", "2a", 0, 0, 0], ["Ni", "8h", 0.1989, 0.4006, 0]], "relaxed_in": "r²SCAN", "starting_structure": "a measured one from the Crystallography Open Database"}, "ground_state": {"method": "r²SCAN", "program": "dft", "energy_above_hull_meV_per_atom": 0, "magnetic_order": "none"}, "notes_on_the_results": {"notes": ["The plasma frequency is 2.86 eV in the ab plane and 3.93 along c, with a root mean square of 3.26.", "The resistivity times λ is 15.3 × 10⁻¹⁶ Ω m² in the ab plane and 8.80 along c, with a harmonic mean of 12.3."]}, "run_times": {"this_property": ["r²SCAN single point with band energies, 3 runs (5 atoms, 768 k-points): from 7 s (bands at 181 k-points) to 12 s (bands at 537 k-points) on 4 vCPUs (AMD EPYC), summing to 30 s.", "BoltzTraP2, band interpolation and Boltzmann transport, 2 runs (5 atoms, 6 bands): 7 s (181 irreducible k-points) and 8 s (537 irreducible k-points) on 4 vCPUs (AMD EPYC).", "Together these used 3.0 vCPU-minutes."]}}